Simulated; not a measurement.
{"formula": "Ti10GaSb5", "space_group": "I422", "property": "magnetic moments under pressure", "method": {"name": "r²SCAN, from cells of slightly less and more volume with the shape and atoms relaxed, at 0 K", "program": "dft", "known_error": "In our tests of r²SCAN on three strongly magnetic metals, the net moment's fall with pressure was within 12% of the measured one in two of them, but three times too small in YFe₂, and in 29 crystals whose d ln m/d ln V was 1 or more, another meta-GGA found no magnetic order in half, and typically differed by a factor of two in the rest."}, "notes": ["The values leave out spin–orbit coupling."], "caution": "The crystal's structure or ground state is in some doubt; see the notes after the results.", "structure": {"cell": {"a": 10.468, "c": 5.283}, "sites": [["Ti", "4c", 0, 0.5, 0], ["Ti", "16k", 0.0756, 0.222, 0.2414], ["Ga", "2a", 0, 0, 0], ["Sb", "2b", 0, 0, 0.5], ["Sb", "8j", 0.1636, 0.6636, 0.25]], "relaxed_in": "r²SCAN", "starting_structure": "a guess, made by putting other elements into another crystal's structure, and relaxing or resizing it with learned potentials"}, "values": {"log_moment_slope_with_log_volume": 5.7, "hydrostatic_bulk_modulus_GPa": 123}, "ground_state": {"method": "r²SCAN", "program": "dft", "energy_above_hull_meV_per_atom": 0, "magnetic_order": "ferromagnetic", "kind_of_order_is_decided_in_this_method": false}, "notes_on_the_results": {"notes": ["With 2% less and more volume (steps of 0.02 in ln V), and the shape and atoms relaxed, in the same magnetic order, the pressure changes by +2.58 and −2.36 GPa, which is a bulk modulus of 123 GPa. Each 1% of volume changes a by 0.29% and c by 0.42%.", "The integral of the spin density's size, which is 0.06 μB per atom, changes by −9.90% when squeezed and by +12.90% when stretched, so d ln m/d ln V is 5.70. The net moment changes by −0.084 and +0.107 μB per formula unit.", "The remaining notes are on the crystal's structure and ground state.", "The magnetic order is undecided, since the lowest states are too close to rank with confidence. DFT often gives a metal weak moments that the real one lacks, so this one's may not be real."]}, "run_times": {"this_property": ["r²SCAN relaxation in a fixed cell, 5 runs (16 atoms, 320 k-points, spin-polarised): from 83 s to 2.5 min (both of those: 3 steps) on 16 vCPUs (Intel Xeon), summing to 9.6 min."]}}